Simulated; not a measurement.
{"title": "A matched pair for the selective deposition of Si: Si₃H₈, with no inhibitor, on bare Si and on SiO₂", "precursor": "Si₃H₈ [trisilane]", "series": ["Selective deposition: Si₃H₈ [trisilane], with no inhibitor, on two surfaces. The first is each member in turn, and the second is amorphous SiO₂ with 4.1 OH per nm²", "Selective deposition: each precursor, with no inhibitor, on two surfaces. The first is bare Si(100), with buckled dimers (p(2×2)), and the second is amorphous SiO₂ with 4.1 OH per nm²", "Selective deposition: Si₃H₈ [trisilane], with no inhibitor, on two surfaces. The first is bare Si(100), with buckled dimers (p(2×2)), and the second is each member in turn"], "method": "Plane-wave PAW DFT, on periodic slabs. Learned potentials quenched any glass and proposed the poses and paths, and r²SCAN+rVV10 refined the lowest, so it gives the structures, bond lengths and charges. The other functionals' energies are single points on those structures, with hybrids only where the slab has a gap. A lower pose or path may exist, and only a few sorts of first reaction were searched.", "known_errors": "Such calculations failed our test of whether they predict a measured selectivity. A kinetic rule, which we fixed beforehand, turned their energies into a call of growth on one surface, on the other, or with no selectivity. It was right for 22 of 50 published cases (44%), where always saying “no selectivity” is right for 25. Of the 25 selective cases it got 6 and had 3 backwards, and it called 9 of the other 25 selective. Where all the functionals agreed it was right for 19 of 38. On 24 further cases it got 11, as does that same guess. This tests the slabs, the energies and that rule together, and says nothing of any one energy's accuracy. The simpler comparisons of rates that are given here weren't tested themselves, and neither they nor the methods' agreement should be read as a forecast of whether or where a film grows. Each surface is one small, ideal patch, which is taken to stay as it is. A rate is that of the most reactive site that was found, however scarce, so a face with few such sites can seem as reactive as one with many. Steps, grain boundaries, dirt, later reactions, the precursor's decomposition in the gas and the growth of nuclei are left out, so a ratio of first steps' rates isn't a film's selectivity. This method's transition states missed our check against measurements: r²SCAN+rVV10 put 18 of 19, mostly of small molecules on silicon and metals, lower against the gas than experiments do, and was off by 0.38 eV on average (76% of their mean size, or 3.7 decades in a rate at 250 °C), and rev-vdW-DF2 by 0.30 eV (59%). A second check judged r²SCAN+rVV10's mean errors by pass marks that we fixed beforehand. Its measurements are mostly of small molecules, and its desorptions mostly of weakly bound ones, near 200 K. The 55 free-energy barriers to desorption from metals were 22% off, mostly too high, which passes, but is no better than guessing one value for all (rev-vdW-DF2 was 30% off, mostly too low, and misses). Without Au and Ag r²SCAN+rVV10's error is 32%, which would miss. The 31 on bare oxides and graphite were 18% off, which passes (rev-vdW-DF2 was 29% off, and misses). The 20 prefactors of desorption were 1.5 decades off, mostly too high, which only just passes, but is no better than guessing one value for all. The 16 free-energy barriers to a first reaction on metals were 26% off, mostly too low, which misses (rev-vdW-DF2 was 26% off, mostly too low, and misses). The 14 free-energy barriers to a layer's decomposition on metals were 51% off, mostly too high, which misses, and is no better than guessing one value for all (rev-vdW-DF2 was 50% off, and misses). The worst was four times too high, in a perfect layer that left its fragments no free site, and 3 more layers gave no value. The 10 chances that a precursor reacts at a collision were 4.2 decades off, too high in 8, which misses, and is no better than guessing one value for all (rev-vdW-DF2 was 4.0 decades off, too high in 8, and misses). About half of those references are our estimates from the dose that saturates a face, whereas the calculation is for its best site. The 12 chances that H₂ or CH₄ reacts at a collision with a metal were 1.6 decades off, too high in 12, which passes (rev-vdW-DF2 was 1.0 decades off, too high in 10, and passes). The 43 full layers' densities were 27% off, which misses. On metals the outcome was right for 42 of 43 molecules that react on heating, and 18 of 27 that leave whole, which misses. Another 5 of its slowest cases hadn't ended. No rate was checked for a precursor of Mo, Ru or Hf, on a native oxide, or for any precursor on a layer. The SiO₂ slab isn't in its lowest form. The values here count from the slab as it was prepared, unless they say otherwise.", "definitions": "Energies are electronic ones, in eV, with no zero-point term. A binding energy, a top and a reaction energy count from the surface and the molecule apart, and are negative where they lie lower. A reaction's top is its highest saddle, or what stands in for one, and its products may lie higher still. Its barrier is that top above the whole molecule's bound state, as it's given. No barrier was searched between that state and the gas or a path's start, so the desorption barrier is taken as the binding's size. A reaction's values are those of the site where its path was followed, and its product may lie lower at another. A table of the fastest reaction's rates takes each method's own fastest at each temperature. A star marks what is bound to the surface, and ·H a molecule or ligand that has taken up a hydrogen.", "rates": {"about": "Rates are by transition-state theory, from each named method's energies on r²SCAN+rVV10's structures, with a value for each temperature. The spread is the range of the methods' logarithms. rev-vdW-DF2 and optB88-vdW are close kin, so their agreement shows little. Gases are ideal, with their translation, rigid rotation, symmetry number and spin. Calculated vibrations are r²SCAN+rVV10's harmonic ones, of the whole molecule and of the surface's light atoms that it engages. A small imaginary one counts as real, and any under 50 cm⁻¹ is raised to that. Estimated vibrations come from a rule of ours, which turns a gas's rigid motions into soft vibrations and is fitted to calculated ones, so their prefactors are only typical ones. On 919 calculated states, most of them outside that fit, it misses the free energy's thermal part by 12% on average (about 13-fold in a rate at 280 °C), and by far more with bulky ligands, so it's shifted to match a like calculated state where there is one. Every site is taken to cover 0.2 nm², to match the calculated one, to ignore its neighbours and to trap each molecule that strikes it while it's empty. Desorption follows from that by detailed balance. “At once” marks a constant over kT/h, about 10¹³ s⁻¹, where this theory fails and no spread is given. A reaction's rate is how fast an unreacted site is converted for good, if that were its only reaction. A product can fall back until its by-product leaves, or until a further step uses it up, which is assumed to take a second. Only the time that a site spends unreacted is counted, so a rate can exceed that step's. The rate includes the wait for a molecule, so it can't exceed the collisions, and methods that all reach that limit may still differ on the barrier. Tunnelling, other conformers and a weakly bound molecule's free gliding are left out, so the spread isn't the whole error. These are single steps on an ideal face, and not rates of growth.", "celsius": [400, 500, 600], "pressures_Pa": {"precursor": 10}}, "surfaces": {"bare Si": {"is": "bare Si(100), with buckled dimers (p(2×2))", "note": "The p(2×2) buckling stands in for the real face's closely related c(4×2).", "slab's_band_edges_from_the_vacuum_eV": {"r²SCAN+rVV10": {"highest_filled": -5.35, "lowest_empty": -4.9}, "HSE06-D3(BJ)": {"highest_filled": -5.51, "lowest_empty": -4.7}}}, "SiO₂": {"is": "amorphous SiO₂ with 4.1 OH per nm²", "note": "This is one patch of 1.5 nm² of one glass, whose sites differ from each other and from other patches'. It has strained small rings, and hollows about 5 Å deep.", "slab's_band_edges_from_the_vacuum_eV": {"r²SCAN+rVV10": {"highest_filled": -8.15, "lowest_empty": -1.93}, "HSE06-D3(BJ)": {"highest_filled": -9.09, "lowest_empty": -1.75}}}}, "precursor_on_the_clean_surfaces": {"SiO₂": {"cell": "1.45 nm², 101 atoms before the gas, 1×1 k-points and 540 eV", "whole_molecule": {"held_by": "1 dihydrogen bond between its H and the face's H", "shortest_distances_Å": {"its H to the face's H": 1.86}, "binding_energy_eV": {"r²SCAN+rVV10": -0.65, "rev-vdW-DF2": -0.64, "optB88-vdW": -0.9, "HSE06-D3(BJ)": -0.85, "ωB97M-V": -0.73, "spread": "0.26 eV (40%)"}, "vibrations": "calculated", "desorption": {"log10_rate_constant_per_second": {"r²SCAN+rVV10": [13.1, "at once", "at once"], "rev-vdW-DF2": ["at once", "at once", "at once"], "optB88-vdW": [11.3, 12.0, 12.5], "HSE06-D3(BJ)": [11.6, 12.3, 12.8], "ωB97M-V": [12.5, 13.0, "at once"]}}}, "fastest_reaction_by_r²SCAN+rVV10_at_500_C": {"equation": "O–H* + Si₃H₈ → O–SiH(SiH₃)₂* + H₂", "sort": "exchange of its H with the face's O–H", "lengths_at_its_top_Å": {"O–H, parting": 1.18, "Si–H, parting": 1.75, "H–H, forming": 1.04, "Si–O, forming": 1.82}, "barrier_eV": {"r²SCAN+rVV10": 1.65, "rev-vdW-DF2": 1.61, "optB88-vdW": 1.69, "HSE06-D3(BJ)": 1.78, "ωB97M-V": 1.95, "spread": "0.34 eV (21%)"}, "reaction_energy_with_the_by_product_in_the_gas_eV": {"r²SCAN+rVV10": -0.95, "rev-vdW-DF2": -0.97, "optB88-vdW": -1.23, "HSE06-D3(BJ)": -1.02, "ωB97M-V": -1.02, "spread": "0.28 eV (29%)"}, "desorption_barrier_of_the_by_product_eV": {"r²SCAN+rVV10": 0.04, "rev-vdW-DF2": 0.05, "optB88-vdW": 0.07, "HSE06-D3(BJ)": 0.06, "ωB97M-V": 0.05, "spread": "0.03 eV"}, "vibrations": "calculated", "log10_prefactor_per_second_at_500_C": 11.8}, "other_reactions": [{"equation": "O–H* + Si₃H₈ → O–SiH₂(SiH₃)* + SiH₄", "r²SCAN+rVV10": {"reaction_energy_with_the_by_product_in_the_gas_eV": -1.09}}]}}, "run_times": {"about": "Measured hours of all the calculations that this pair draws on, most of which other records share. A card is a GPU.", "programs": ["dft", "dft", "PET-MAD-S 1.6.0", "simple-dftd3 1.7"], "r²SCAN+rVV10": {"core_hours": 259.12}, "rev-vdW-DF2": {"core_hours": 8.11}, "optB88-vdW": {"core_hours": 10.15}, "HSE06-D3(BJ)": {"core_hours": 22.62}, "ωB97M-V": {"core_hours": 48.99, "card_hours": 0.01}, "searches, and other runs": {"core_hours": 96.97, "card_hours": 0.15}}}